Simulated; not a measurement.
{"formula": "ZrV2", "space_group": "P6_3/mmc", "property": "orbital make-up of the electronic states", "method": {"name": "r²SCAN, with Löwdin's projections of the states", "program": "our DFT code", "known_error": "In our tests on 61 crystals, our DFT code and VASP agreed within 0.05 eV on a centre and 1 point on a share nine times in ten, but another choice of orbitals often changes a share by 10 to 60% of itself, and typically moves a centre by 0.1 eV, or by 0.3 for an early metal's d and 0.7 for a metal's p."}, "notes": ["Our DFT code projects the states on free atoms' orbitals, made orthogonal by Löwdin's method, and our own script averages over energy, so counts and shares are approximate.", "A shell's centre is the mean energy of the middle 80% of its filled states, over all its element's atoms, and its marks are the means around their 10% and 90% points. Its count includes its share of the bonds, so a formally empty shell has one too.", "Energies are from the Fermi level, and states are counted down to −17 eV. A shell may have gaps between its marks, so its centre is a mean and needn't be a level. Weight in a distant band can pull a mark far out, and the centre too.", "Densities of states are of both spins, and are converged to about 5%, except beside narrow peaks and in dips. Those at the Fermi level are averaged over about 0.1 eV, so beside a steep edge they take in its tail.", "The rest of the states lies in shells that aren't named, such as most elements' outer s, or in no orbital, as between the atoms. Most metals' empty p shells aren't projected on, so their neighbours' counts and shares take in part of that weight.", "The remaining notes are on the crystal's structure and ground state.", "r²SCAN can give a metal moments that are too large, or that the real one lacks, and can choose the wrong order."], "caution": "The crystal's structure or ground state is in some doubt; see the notes after the results.", "structure": {"cell": {"a": 5.211, "c": 8.687}, "sites": [["Zr", "4f", "1/3", "2/3", 0.0649], ["V", "2a", 0, 0, 0], ["V", "6h", 0.8328, 0.6656, 0.25]], "relaxed_in": "r²SCAN", "starting_structure": "a calculated one from the Materials Project"}, "values": {"filled_shells": {"Zr 4d": {"electrons_per_atom": 3.2, "centre_eV": -1.25, "lower_mark_eV": -2.9, "upper_mark_eV": -0.2}, "V 3d": {"electrons_per_atom": 3.9, "centre_eV": -1.19, "lower_mark_eV": -2.6, "upper_mark_eV": -0.3}}, "states_at_the_fermi_level_per_eV_per_atom": 1.14, "mean_states_per_eV_per_atom_in_ranges_from_the_fermi_level": {"−1.5 to 0 eV": 1.85, "−0.3 to 0 eV": 1.6, "0 to 0.3 eV": 1.07, "0 to 1.5 eV": 0.93}, "shares_at_the_fermi_level_percent": {"V 3d": 53, "Zr 4d": 29, "the rest": 18}, "states_at_the_fermi_level_per_eV_per_atom_of_its_element": {"Zr 4d": 1.0, "V 3d": 0.9}}, "ground_state": {"method": "r²SCAN", "program": "our DFT code", "energy_above_hull_meV_per_atom": 48, "magnetic_order": "ferrimagnetic", "kind_of_order_is_decided_in_this_method": false}, "notes_on_the_results": {"notes": ["Within 1.5 eV of the Fermi level the density of states, per eV and atom and averaged over about 0.1 eV, is highest (2.32) at −0.50 eV. It stays above half of that from −1.48 to −0.03 eV. Within 1.5 eV of the Fermi level it is lowest (0.54) at +0.75 eV.", "The remaining notes are on the crystal's structure and ground state.", "The magnetic order is undecided, since the lowest states are too close to rank with confidence."]}, "run_times": {"this_property": ["Our DFT code, r²SCAN single point with density of states (12 atoms, 256 k-points, 1,800-point k-mesh for the density of states, spin-polarised): 26 s on 16 vCPUs (AMD EPYC)."]}}